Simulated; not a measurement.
{"formula": "PtSiSb", "space_group": "Pbca", "property": "phonon spectrum", "method": {"name": "harmonic phonons by finite displacements in r²SCAN", "program": "The DFT code for the forces and phonopy 4.13 for the interpolation, with our own scripts for the force constants and sums", "known_error": "In our tests of r²SCAN on insulators without moments, the highest optical frequency at Γ, without any longitudinal shift, was typically 1.3% from the measured one (91 crystals) and the entropy at 298 K 1.2% (62), with nine in ten within about 6 and 4%, but one soft polar mode was 30% too low."}, "notes": ["The force constants are from frozen waves at 8 distinct wavevectors, on a superlattice that is at least 12 Å across.", "The sums over the modes are given whether or not the crystal survives to each temperature, and leave out anharmonicity and thermal expansion.", "An instability between the calculated wavevectors could be missed, as could a weak one to a uniform strain.", "The Debye temperature is that of a Debye spectrum with the same mean frequency, and can lie far from the usual one, which rests on the sound waves.", "The dispersion's lines are in the reciprocal axes of the conventional cell, and run from Γ up to the wave that doubles the primitive cell. A point with * is interpolated, which is least sure for the lowest branches, and can make a real mode imaginary. Without the LO–TO splitting, its longitudinal modes may be too low at ζ = 0, and any interpolated point is less sure.", "Wavevectors q are in the reciprocal axes of the conventional cell.", "The values leave out spin–orbit coupling."], "caution": "Some of these results are doubtful; see the notes after them.", "values": {"has_imaginary_modes": false, "highest_frequency_cm-1": 435, "optical_frequencies_at_gamma_cm-1": [55, 64, 67, 73, 76, 84, 96, 98, 101, 107, 108, 113, 114, 115, 116, 118, 122, 123, 125, 126, 130, 134, 135, 138, 147, 151, 151, 154, 157, 157, 158, 160, 163, 164, 166, 169, 170, 170, 172, 176, 176, 179, 185, 186, 187, 254, 259, 267, 269, 270, 278, 286, 292, 331, 332, 333, 338, 339, 343, 343, 348, 381, 381, 383, 384, 386, 391, 432, 435], "frequencies_at_zone_boundary_cm-1": {"q = (0, 0, 1/2)": [36, 36, 37, 37, 68, 68, 80, 80, 80, 80, 99, 99, 102, 102, 107, 107, 112, 112, 122, 122, 128, 128, 128, 128, 143, 143, 145, 145, 146, 146, 153, 153, 158, 158, 163, 163, 165, 165, 170, 170, 171, 171, 177, 177, 184, 184, 186, 186, 260, 260, 264, 264, 275, 275, 296, 296, 332, 332, 335, 335, 343, 343, 347, 347, 381, 381, 384, 384, 390, 390, 434, 434], "q = (0, 1/2, 0)": [59, 59, 69, 69, 89, 89, 91, 91, 95, 95, 99, 99, 108, 108, 109, 109, 117, 117, 120, 120, 128, 128, 129, 129, 136, 136, 137, 137, 140, 140, 143, 143, 158, 158, 159, 159, 164, 164, 167, 167, 175, 175, 180, 180, 181, 181, 186, 186, 260, 260, 265, 265, 275, 275, 292, 292, 331, 331, 337, 337, 342, 342, 343, 343, 378, 378, 380, 380, 414, 414, 416, 416], "q = (1/2, 0, 0)": [66, 66, 73, 73, 88, 88, 94, 94, 99, 99, 99, 99, 106, 106, 109, 109, 116, 116, 120, 120, 123, 123, 125, 125, 131, 131, 135, 135, 139, 139, 146, 146, 160, 160, 162, 162, 167, 167, 168, 168, 169, 169, 172, 172, 182, 182, 187, 187, 254, 254, 267, 267, 280, 280, 282, 282, 339, 339, 340, 340, 346, 346, 347, 347, 377, 377, 378, 378, 414, 414, 417, 417], "q = (0, 1/2, 1/2)": [71, 71, 71, 71, 77, 77, 77, 77, 100, 100, 100, 100, 112, 112, 112, 112, 117, 117, 117, 117, 128, 128, 128, 128, 136, 136, 136, 136, 142, 142, 142, 142, 160, 160, 160, 160, 165, 165, 165, 165, 176, 176, 176, 176, 185, 185, 185, 185, 262, 262, 262, 262, 282, 282, 282, 282, 333, 333, 333, 333, 343, 343, 343, 343, 378, 378, 378, 378, 416, 416, 416, 416], "q = (1/2, 0, 1/2)": [78, 78, 78, 78, 82, 82, 82, 82, 101, 101, 101, 101, 108, 108, 108, 108, 118, 118, 118, 118, 121, 121, 121, 121, 135, 135, 135, 135, 141, 141, 141, 141, 162, 162, 162, 162, 167, 167, 167, 167, 172, 172, 172, 172, 186, 186, 186, 186, 261, 261, 261, 261, 283, 283, 283, 283, 340, 340, 340, 340, 347, 347, 347, 347, 378, 378, 378, 378, 415, 415, 415, 415], "q = (1/2, 1/2, 1/2)": [85, 85, 85, 85, 91, 91, 91, 91, 99, 99, 99, 99, 110, 110, 110, 110, 119, 119, 119, 119, 129, 129, 129, 129, 134, 134, 134, 134, 140, 140, 140, 140, 159, 159, 159, 159, 162, 162, 162, 162, 174, 174, 174, 174, 185, 185, 185, 185, 264, 264, 264, 264, 277, 277, 277, 277, 339, 339, 339, 339, 348, 348, 348, 348, 384, 384, 384, 384, 413, 413, 413, 413], "q = (1/2, 1/2, 0)": [86, 86, 86, 86, 90, 90, 90, 90, 100, 100, 100, 100, 108, 108, 108, 108, 119, 119, 119, 119, 128, 128, 128, 128, 132, 132, 132, 132, 146, 146, 146, 146, 154, 154, 154, 154, 164, 164, 164, 164, 173, 173, 173, 173, 186, 186, 186, 186, 264, 264, 264, 264, 278, 278, 278, 278, 339, 339, 339, 339, 347, 347, 347, 347, 384, 384, 384, 384, 412, 412, 412, 412]}, "dispersion_cm-1": {"(ζ, 0, 0)": {"ζ = 0": [0, 0, 0, 55, 64, 67, 73, 76, 84, 96, 98, 101, 107, 108, 113, 114, 115, 116, 118, 121, 123, 125, 126, 130, 134, 135, 138, 147, 151, 151, 154, 157, 157, 158, 159, 163, 164, 166, 169, 170, 170, 172, 176, 176, 179, 185, 185, 187, 254, 259, 267, 269, 270, 278, 286, 292, 331, 332, 333, 338, 339, 343, 343, 348, 381, 381, 383, 384, 386, 391, 432, 435], "ζ = 1/4*": [35, 39, 66, 67, 78, 81, 82, 85, 91, 92, 99, 103, 105, 106, 106, 110, 113, 118, 121, 123, 123, 125, 126, 127, 131, 134, 135, 141, 143, 150, 151, 154, 158, 159, 161, 162, 163, 167, 169, 170, 170, 172, 173, 173, 180, 184, 187, 187, 254, 257, 266, 269, 272, 279, 285, 289, 335, 336, 337, 339, 341, 342, 347, 349, 375, 376, 383, 387, 397, 398, 427, 430], "ζ = 1/2": [66, 66, 73, 73, 88, 88, 94, 94, 99, 99, 99, 99, 106, 106, 109, 109, 116, 116, 120, 120, 123, 123, 125, 125, 131, 131, 135, 135, 139, 139, 146, 146, 160, 160, 162, 162, 167, 167, 168, 168, 169, 169, 172, 172, 182, 182, 187, 187, 254, 254, 267, 267, 280, 280, 282, 282, 339, 339, 340, 340, 346, 346, 347, 347, 377, 377, 378, 378, 414, 414, 417, 417]}, "(0, ζ, 0)": {"ζ = 0": [0, 0, 0, 55, 64, 67, 73, 76, 84, 96, 98, 101, 107, 108, 113, 114, 115, 116, 118, 121, 123, 125, 126, 130, 134, 135, 138, 147, 151, 151, 154, 157, 157, 158, 159, 163, 164, 166, 169, 170, 170, 172, 176, 176, 179, 185, 185, 187, 254, 259, 267, 269, 270, 278, 286, 292, 331, 332, 333, 338, 339, 343, 343, 348, 381, 381, 383, 384, 386, 391, 432, 435], "ζ = 1/4*": [33, 38, 65, 71, 73, 75, 77, 83, 92, 93, 101, 101, 106, 107, 111, 112, 114, 115, 123, 123, 124, 125, 125, 129, 133, 134, 138, 142, 145, 148, 149, 152, 154, 159, 160, 163, 165, 166, 169, 169, 170, 173, 177, 179, 179, 185, 185, 186, 255, 261, 266, 266, 270, 282, 283, 295, 331, 332, 335, 338, 339, 342, 344, 346, 377, 377, 381, 384, 397, 401, 428, 429], "ζ = 1/2": [59, 59, 69, 69, 89, 89, 91, 91, 95, 95, 99, 99, 108, 108, 109, 109, 117, 117, 120, 120, 128, 128, 129, 129, 136, 136, 137, 137, 140, 140, 143, 143, 158, 158, 159, 159, 164, 164, 167, 167, 175, 175, 180, 180, 181, 181, 186, 186, 260, 260, 265, 265, 275, 275, 292, 292, 331, 331, 337, 337, 342, 342, 343, 343, 378, 378, 380, 380, 414, 414, 416, 416]}, "(0, 0, ζ)": {"ζ = 0": [0, 0, 0, 55, 64, 67, 73, 76, 84, 96, 98, 101, 107, 108, 113, 114, 115, 116, 118, 121, 123, 125, 126, 130, 134, 135, 138, 147, 151, 151, 154, 157, 157, 158, 159, 163, 164, 166, 169, 170, 170, 172, 176, 176, 179, 185, 185, 187, 254, 259, 267, 269, 270, 278, 286, 292, 331, 332, 333, 338, 339, 343, 343, 348, 381, 381, 383, 384, 386, 391, 432, 435], "ζ = 1/4*": [19, 19, 35, 50, 53, 76, 76, 78, 82, 95, 98, 98, 103, 106, 107, 109, 113, 116, 120, 123, 125, 126, 127, 129, 138, 139, 141, 148, 148, 149, 153, 156, 157, 158, 160, 164, 165, 167, 167, 170, 171, 172, 176, 178, 179, 185, 186, 187, 256, 260, 264, 267, 272, 277, 291, 295, 331, 333, 333, 337, 339, 344, 345, 348, 381, 381, 383, 384, 388, 391, 433, 435], "ζ = 1/2": [36, 36, 37, 37, 68, 68, 80, 80, 80, 80, 99, 99, 102, 102, 107, 107, 112, 112, 122, 122, 128, 128, 128, 128, 143, 143, 145, 145, 146, 146, 153, 153, 158, 158, 163, 163, 165, 165, 170, 170, 171, 171, 177, 177, 184, 184, 186, 186, 260, 260, 264, 264, 275, 275, 296, 296, 332, 332, 335, 335, 343, 343, 347, 347, 381, 381, 384, 384, 390, 390, 434, 434]}}, "density_of_states": {"bin_width_cm-1": 25, "percent_of_modes": [0, 1, 3, 11, 15, 14, 16, 7, 0, 0, 6, 5, 0, 11, 0, 6, 4, 1]}, "mean_frequency_cm-1": 199, "mean_frequency_by_element_cm-1": {"Pt": 130, "Si": 320, "Sb": 147}, "debye_temperature_of_the_mean_frequency_K": 382, "widest_gap_cm-1": 66, "branch_groups": [{"branches": 48, "range_cm-1": [0, 188], "kinetic_energy_percent": {"Pt": 48, "Sb": 48}}, {"branches": 8, "range_cm-1": [254, 296], "kinetic_energy_percent": {"Si": 92}}, {"branches": 8, "range_cm-1": [331, 349], "kinetic_energy_percent": {"Si": 89}}, {"branches": 8, "range_cm-1": [375, 435], "kinetic_energy_percent": {"Si": 96}}], "zero_point_energy_meV_per_atom": 37.0, "vibrational_free_energy_meV_per_atom": {"50 K": 37, "100 K": 33, "200 K": 17, "298 K": -10, "600 K": -135, "1000 K": -359}, "vibrational_entropy_J_per_K_mol_atoms": {"50 K": 2.7, "100 K": 9.8, "200 K": 22.0, "298 K": 30.7, "600 K": 47.2, "1000 K": 59.8}, "isochoric_heat_capacity_J_per_K_mol_atoms": {"50 K": 6.3, "100 K": 14.1, "200 K": 20.6, "298 K": 22.7, "600 K": 24.4, "1000 K": 24.7}, "isochoric_specific_heat_at_298_K_J_per_g_K": 0.198, "mean_on_site_force_constant_N_per_m": {"Pt": 226, "Si": 180, "Sb": 173}, "rms_displacement_along_one_axis_at_298_K_Å": {"Pt": 0.059, "Si": 0.071, "Sb": 0.065}, "rms_displacement_along_one_axis_at_0_K_Å": {"Pt": 0.028, "Si": 0.046, "Sb": 0.033}, "rms_displacement_by_axis_at_298_K_Å": {"Pt": {"a": 0.059, "b": 0.06, "c": 0.058}, "Si": {"a": 0.068, "b": 0.069, "c": 0.075}, "Sb": {"a": 0.063, "b": 0.065, "c": 0.068}}}, "structure": {"cell": {"a": 6.358, "b": 6.375, "c": 11.552}, "sites": [["Pt", "8c", 0.0114, 0.1188, 0.1064], ["Si", "8c", 0.1449, 0.7344, 0.5739], ["Sb", "8c", 0.1161, 0.0066, 0.3271]], "relaxed_in": "r²SCAN", "starting_structure": "a measured one from the Crystallography Open Database"}, "ground_state": {"method": "r²SCAN", "program": "dft", "energy_above_hull_meV_per_atom": 0, "magnetic_order": "none"}, "notes_on_the_results": {"notes": ["With so small a gap the electrons are smeared by 0.15 eV, as a metal's are, which can put some of them across it.", "The band gap in r²SCAN is too small for Born charges, so the LO–TO splitting is left out near Γ, and the top of each band of modes may be too low. So may the highest frequency, and any gap between the bands may be too wide or not be real.", "The zone's boundary is listed only where a wave doubles the cell. The softest mode there has 57% of its kinetic energy on Pt and 35% on Sb, and moves the atoms mostly along b.", "The remaining notes are on the crystal's structure and ground state.", "The ground state's band edges weren't searched for again with spin–orbit coupling, so its gap with that may be too wide.", "Without spin–orbit coupling, a narrow gap in r²SCAN of a compound of Sb, Te, Hg or Tl can be too wide as well as too narrow."]}, "run_times": {"this_property": ["r²SCAN single point, 83 runs: from 22 s (24 atoms, 128 k-points) to 2.7 min (48 atoms, 64 k-points) on 16 vCPUs (AMD EPYC), summing to 2.0 h.", "phonopy, phonon spectrum and thermal properties from given force constants (24 atoms): 2 s on 4 vCPUs (AMD EPYC).", "phonopy, phonon density of states from given force constants (24 atoms): 1 s on 4 vCPUs (AMD EPYC).", "phonopy, phonon dispersion from given force constants (24 atoms): 1 s on 4 vCPUs (AMD EPYC).", "Together these used 32 vCPU-hours."]}}